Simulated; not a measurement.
{"formula": "NaCl3", "space_group": "Pnma", "property": "refractive index and optical absorption", "method": {"name": "r²SCAN by independent particles, moved to HSE06's gap, without excitons, local fields, phonons or spin–orbit coupling", "program": "dft", "known_error": "In our tests on 54 crystals with direct gaps over 1.2 eV, it missed the refractive index measured below the gap by 3% on average, while Abbe numbers were about a quarter too high, and absorption near the edge was often only half the measured."}, "notes": ["Local fields, which are strong in a molecule or a molecular ion, would lower the index most along its bonds, and can halve the birefringence.", "The onsets share the error of HSE06's gap. In our tests on 150 semiconductors to which it gave 1 to 4 eV, HSE06 missed the measured gap by 0.3 eV on average, and was up to about 1 eV too narrow in ionic ones.", "Coordinates of k are in the reciprocal axes of the conventional cell.", "The remaining notes are on the crystal's structure and ground state.", "DFT overbinds the Cl₃⁻ ion. In our test of the free ion, Cl⁻ and Cl₂ bind by 1.07 eV in CCSD(T), but by 1.50 in r²SCAN and 1.29 in HSE06. So a crystal that holds it can seem more stable than it is, by about that difference for each ion. In our tests on three salts of Br₃⁻ and I₃⁻, which are measured from the solid halogens, r²SCAN and HSE06 differed by under 0.1 eV, against 0.6 to 0.7 for those of F₃⁻.", "The gap of a halide in r²SCAN is typically 25 to 35% too narrow, by our tests."], "caution": "The crystal's structure or ground state is in some doubt; see the notes after the results.", "values": {"refractive_index_at_long_wavelengths": 1.98, "electronic_permittivity": 3.93, "refractive_index_at_589_nm": 2.09, "refractive_index_at_589_nm_by_polarisation": {"along a": 2.46, "along b": 1.6, "along c": 2.11}, "birefringence_at_long_wavelengths": 0.711, "birefringence_at_589_nm": 0.858, "abbe_number": 12, "onset_of_direct_absorption_at_1_per_μm_eV": 4.07, "onset_above_band_gap_eV": 0.12, "onset_of_direct_absorption_at_10_per_μm_eV": 4.12, "direct_absorption_at_589_nm_per_μm": 0, "efficiency_of_an_ideal_solar_cell_0.5_μm_thick_by_direct_absorption_percent": 0.0}, "structure": {"cell": {"a": 8.424, "b": 5.596, "c": 8.096}, "sites": [["Na", "4c", 0.1832, 0.25, 0.0594], ["Cl", "4c", 0.1219, 0.25, 0.552], ["Cl", "4c", 0.3592, 0.25, 0.363], ["Cl", "4c", 0.417, 0.25, 0.7919]], "relaxed_in": "r²SCAN", "starting_structure": "a calculated one from the Open Quantum Materials Database"}, "ground_state": {"method": "r²SCAN", "program": "dft", "energy_above_hull_meV_per_atom": 72, "magnetic_order": "none"}, "notes_on_the_results": {"notes": ["Every transition is moved up by 1.03 eV, which makes the least direct gap 3.96 eV, as in HSE06. That is also its band gap.", "The transition across r²SCAN's least direct gap, at the zone-boundary point k = (0, 0, 0.5), is forbidden or nearly so: its Kane energy 2|p|²/m is under 0.01 eV. The first transition at that point whose mean Kane energy is 1 eV or more lies 0.25 eV higher.", "Some polarisation reaches 1 per μm at 4.07 eV, and at 4.24 eV all of them do, a spread of 0.17 eV. By axis, it is first reached at 4.07 eV along a, 4.24 eV along b and 4.08 eV along c.", "Up to 11 eV, the mean ε₂, smoothed, has peaks of 16 at 4.9 eV, 0.33 at 7.6 eV and 2.5 at 9.1 eV.", "The remaining notes are on the crystal's structure and ground state.", "Another structure of this formula, one from OQMD in space group R-3m, lies 13 meV per atom below the crystal."]}, "run_times": {"this_property": ["HSE06 single point with band energies (16 atoms, 36 k-points, bands at 6 k-points): 29 s on 16 vCPUs (AMD EPYC).", "r²SCAN single point with independent-particle optics, 2 runs (16 atoms, 54 k-points): 14 s (1 k-point for the optics, 32 empty bands) and 5.8 min (71 empty bands) on 4 vCPUs (AMD EPYC).", "Together these used 32 vCPU-minutes."]}}